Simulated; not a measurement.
{"formula": "SrCuF6", "space_group": "R-3m", "property": "orbital make-up of the electronic states", "method": {"name": "r²SCAN, with Löwdin's projections of the states", "program": "our DFT code", "known_error": "In our tests on 61 crystals, our DFT code and VASP agreed within 0.05 eV on a centre and 1 point on a share nine times in ten, but another choice of orbitals often changes a share by 10 to 60% of itself, and typically moves a centre by 0.1 eV, or by 0.3 for an early metal's d and 0.7 for a metal's p."}, "notes": ["Our DFT code projects the states on free atoms' orbitals, made orthogonal by Löwdin's method, and our own script averages over energy, so counts and shares are approximate.", "A shell's centre is the mean energy of the middle 80% of its filled states, over all its element's atoms, and its marks are the means around their 10% and 90% points. Its count includes its share of the bonds, so a formally empty shell has one too.", "What a shell has below the lowest energy that is counted, as in the 2s bands of N, O and F, is left out, so its count can be short.", "Energies are from the Fermi level, and states are counted down to −12 eV. A shell may have gaps between its marks, so its centre is a mean and needn't be a level. Weight in a distant band can pull a mark far out, and the centre too.", "Densities of states are of both spins, and are converged to about 5%, except beside narrow peaks and in dips. Those at the Fermi level are averaged over about 0.1 eV, so beside a steep edge they take in its tail.", "The rest of the states lies in shells that aren't named, such as most elements' outer s, or in no orbital, as between the atoms. Most metals' empty p shells aren't projected on, so their neighbours' counts and shares take in part of that weight.", "The empty d shell of Sr is projected on for the shares, and not for the counts.", "The d shell of Sr is wide enough to take in part of the neighbours' states, so its weight at the Fermi level can be too high.", "The remaining notes are on the crystal's structure and ground state.", "Without a U, r²SCAN can turn an insulating oxide or halide with moments into a metal.", "r²SCAN can give a metal moments that are too large, or that the real one lacks, and can choose the wrong order."], "caution": "The crystal's structure or ground state is in some doubt; see the notes after the results.", "structure": {"cell": {"a": 7.161, "c": 6.619}, "sites": [["Sr", "3a", 0, 0, 0], ["Cu", "3b", 0, 0, 0.5], ["F", "18h", 0.1162, 0.8838, 0.6681]], "relaxed_in": "r²SCAN", "starting_structure": "a calculated one from the Alexandria database"}, "values": {"filled_shells": {"Cu 3d": {"electrons_per_atom": 8.6, "centre_eV": -4.38, "lower_mark_eV": -5.9, "upper_mark_eV": -1.4}, "F 2p": {"electrons_per_atom": 5.6, "centre_eV": -2.31, "lower_mark_eV": -4.8, "upper_mark_eV": -1.0}}, "states_at_the_fermi_level_per_eV_per_atom": 0.32, "mean_states_per_eV_per_atom_in_ranges_from_the_fermi_level": {"−1.5 to 0 eV": 0.89, "−0.3 to 0 eV": 0.34, "0 to 0.3 eV": 0.37, "0 to 1.5 eV": 0.25}, "shares_at_the_fermi_level_percent": {"F 2p": 68, "Cu 3d": 29, "Sr 4d": 1, "the rest": 2}, "states_at_the_fermi_level_per_eV_per_atom_of_its_element": {"Sr 4d": 0.015, "Cu 3d": 0.75, "F 2p": 0.29}}, "ground_state": {"method": "r²SCAN", "program": "our DFT code", "energy_above_hull_meV_per_atom": 0, "magnetic_order": "ferromagnetic", "kind_of_order_is_decided_in_this_method": false}, "notes_on_the_results": {"notes": ["Within 1.5 eV of the Fermi level the density of states, per eV and atom and averaged over about 0.1 eV, is highest (2.26) at the lower end of that range. Unaveraged, it is under 0.002, as in a gap or a very light band, from about +0.37 to +0.87 eV.", "The remaining notes are on the crystal's structure and ground state.", "The magnetic order is undecided, since the lowest states are too close to rank with confidence.", "The Cu ions lie on a symmetry axis and, by a rough count from the net moment, may have their d level partly filled. Uniform strains that split it led to no clearly lower state, but no run started from a Jahn–Teller distortion that alternates from ion to ion. So r²SCAN could have missed a gap that needs such a distortion, or an order of the orbitals or charges."]}, "run_times": {"this_property": ["Our DFT code, r²SCAN single point with density of states, 2 runs (8 atoms, 8×8×8 k-mesh, 15×15×15 k-mesh for the density of states, spin-polarised): 22 to 23 s each on 16 vCPUs (AMD EPYC).", "Of these, the runs added for the analysis of the shells (methods run: r²SCAN) used 5.9 vCPU-minutes.", "Of these, the runs added for the analysis of the Fermi level (methods run: r²SCAN) used 6.1 vCPU-minutes.", "A calculation may also rest on runs that weren't added for it."]}}